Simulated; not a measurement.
{"formula": "SrZnIn", "space_group": "Pnma", "property": "relaxed structure and formation energy", "method": {"name": "r²SCAN", "program": "dft", "known_error": "On alloys and other crystals with few anions or none in our tests, it missed measured formation enthalpies by 0.05 eV per atom and volumes by 1.5% on average. Its competing phases and elements may have used any of our builds. Put on one zero, their energies agreed within 0.13 meV per atom in nine of ten, but about one magnetic run in fifty ended in another state."}, "notes": ["A learned potential took the relaxation's first steps, and DFT finished it. No distortion of lower symmetry was looked for, except any that an order of spins or orbitals brings, so the crystal may be unstable against one.", "The hull is built from a list of measured and predicted phases of these elements, in the same method. Most of those were relaxed by a learned potential and then loosely by DFT, which in a few left the potential's cell as it was.", "The states at the Fermi level are averaged over about 0.1 eV.", "The formation energy is relative to fcc Sr (ferromagnetic in r²SCAN, unlike the real metal; the moments lower that metal by about 8 meV per Sr atom), hcp Zn and tetragonal In.", "Our list of phases has no other structure of this formula, so none was compared."], "structure": {"cell": {"a": 7.918, "b": 4.833, "c": 8.309}, "sites": [["Sr", "4c", 0.0059, 0.25, 0.2056], ["Zn", "4c", 0.306, 0.25, 0.9142], ["In", "4c", 0.1909, 0.25, 0.5852]], "relaxed_in": "r²SCAN", "before_relaxation": {"source": "a calculated one from the Open Quantum Materials Database", "space_group": "Pnma", "cell": {"a": 7.945, "b": 4.873, "c": 8.368}, "sites": [["Sr", "4c", 0.0059, 0.25, 0.2054], ["Zn", "4c", 0.3043, 0.25, 0.9136], ["In", "4c", 0.1915, 0.25, 0.5849]]}}, "values": {"formation_energy_eV_per_atom": -0.45, "energy_above_hull_meV_per_atom": 4, "cohesive_energy_eV_per_atom": 2.34, "band_gap_eV": 0.0, "states_at_fermi_level_per_eV_per_atom": 0.56, "unenhanced_sommerfeld_coefficient_mJ_per_K2_per_mol_of_atoms": 1.32, "density_g_per_cm3": 5.59, "volume_Å3_per_atom": 26.5, "magnetic_order": "none", "dimensions_of_bonding": 3, "is_polar": false, "nearest_neighbours_Å": {"Zn–In": 2.8, "Sr–Zn": 3.33}, "neighbours": {"Sr": "6 Zn at 3.33 to 3.60 Å, 6 In at 3.36 to 3.55 Å and 4 Sr (2 at 4.03 and 2 at 4.19 Å)", "Zn": "4 In (2 at 2.80, 1 at 2.88 and 1 at 3.05 Å) and 6 Sr at 3.33 to 3.60 Å", "In": "4 Zn (2 at 2.80, 1 at 2.88 and 1 at 3.05 Å) and 6 Sr at 3.36 to 3.55 Å"}, "lowest_mixture_of_other_formulas": [{"formula": "SrIn", "space_group": "Fdd2", "share_of_atoms": 0.4, "formation_energy_eV_per_atom": -0.564, "structure_is_from": "the Materials Project"}, {"formula": "SrZn5", "space_group": "Pnma", "share_of_atoms": 0.4, "formation_energy_eV_per_atom": -0.26, "structure_is_from": "the Materials Project"}, {"formula": "SrIn2", "space_group": "P6_3/mmc", "share_of_atoms": 0.2, "formation_energy_eV_per_atom": -0.621, "structure_is_from": "the Materials Project"}], "energy_above_that_mixture_meV_per_atom": 4}, "notes_on_the_results": {"notes": ["No lower state came from starting with parallel spins."]}, "run_times": {"relaxation_and_ground_state": ["The learned potential PET-MAD, first guess at the structure, which DFT may not use (12 atoms): 17 s on 4 vCPUs (Intel Xeon).", "r²SCAN single point, 4 runs (12 atoms): from 12 s (108 k-points, light settings) to 26 s (108 k-points, spin-polarised, light settings) on 4 vCPUs (AMD EPYC), summing to 80 s.", "r²SCAN single point (12 atoms, 300 k-points): 13 s on 16 vCPUs (AMD EPYC).", "r²SCAN relaxation, 2 runs (12 atoms): 13 s (128 k-points, 5 steps) and 18 s (300 k-points, 4 steps) on 16 vCPUs (AMD EPYC).", "r²SCAN single point with band energies (12 atoms, 144 k-points, bands at 145 k-points): 12 s on 16 vCPUs (AMD EPYC).", "Together these used 21 vCPU-minutes."]}}